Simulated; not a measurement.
{"formula": "HfO2", "space_group": "P2_1/c", "property": "the gap in a hybrid whose exact exchange follows the crystal's screening at every distance", "method": {"name": "a range-separated dielectric-dependent hybrid, starting from the crystal as relaxed in r²SCAN", "program": "dft", "run_in": "DD-RSH-CAM with spin–orbit coupling", "in_general": "DD-RSH-CAM (Chen et al., 2018, Phys. Rev. Materials 2, 073803) has full exact exchange at short range, and at long range a share 1/ε∞, by r²SCAN. Elements beyond Ni bring spin–orbit coupling, except beside some lanthanides. Zero-point motion is omitted. On 37 semiconductors without O or Cu, at measured cells, its mean error was 0.16 eV, and plain HSE06's 0.22. Many oxides' gaps are 0.5 to 1 eV too wide. The DFT code gives the permittivity, the screening and the levels. Our own scripts fit the range, and find the band edges, taking levels between the k-mesh's points from a like hybrid of shorter range.", "caveats": ["Where a band edge is made of d levels whose shell isn't full, DD-RSH-CAM's gap can be far too wide: by 1 to 3 eV in the monoxides from MnO to NiO (Liu et al., 2020, J. Phys.: Condens. Matter 32, 015502). In our tests it is 0.7 eV too wide in TiO₂, whose shell is empty, and in LiCoO₂, whose cobalt has no moment, it is 6.5 eV where HSE06 gives 4.2."]}, "notes": ["The DFT code calculated the crystal as relaxed in r²SCAN, with no atom moved, and made its orbitals self-consistent in the dielectric-dependent hybrid DD-RSH-CAM. Here its share of exact exchange falls from 100% at short range to 22.0% at long range, and the rest is PBE's. The share is half way down when two electrons are 0.32 Å apart.", "Where a band edge is made of d levels whose shell isn't full, DD-RSH-CAM's gap can be far too wide: by 1 to 3 eV in the monoxides from MnO to NiO (Liu et al., 2020, J. Phys.: Condens. Matter 32, 015502). In our tests it is 0.7 eV too wide in TiO₂, whose shell is empty, and in LiCoO₂, whose cobalt has no moment, it is 6.5 eV where HSE06 gives 4.2."], "values": {"band_gap_by_DD-RSH-CAM_in_eV": 6.77, "excess_of_the_least_direct_gap_over_the_band_gap_by_DD-RSH-CAM_in_eV": 0.08, "electronic_permittivity_by_r²SCAN": 4.54, "inverse_range_of_the_screening_in_Å⁻¹": 1.5}, "structure": {"cell": {"a": 5.114, "b": 5.181, "c": 5.296, "beta": 99.49}, "sites": [["Hf", "4e", 0.2238, 0.0419, 0.2919], ["O", "4e", 0.0521, 0.7424, 0.5214], ["O", "4e", 0.4302, 0.1665, 0.6558]], "relaxed_in": "r²SCAN", "starting_structure": "a measured one from the Crystallography Open Database"}, "notes_on_the_results": {"notes": ["The share at long range is the inverse of the electronic permittivity, which by perturbation theory in r²SCAN is 4.54, the mean of the principal values 4.32, 4.63 and 4.67.", "The inverse range, μ = 1.50 Å⁻¹, is fitted to the screening, as calculated at 580 wavevectors in the random-phase approximation on r²SCAN's bands.", "Band gap in DD-RSH-CAM, with spin–orbit coupling: 6.77 eV, indirect, from Γ to the zone-boundary point k = (0.5, 0, 0). The least direct gap is 6.85 eV, at a point near k = (0.45, 0, 0.13). Without the coupling the band gap is the same. Here k is in the reciprocal axes of the conventional cell."]}, "run_times": {"this_calculation": ["r²SCAN DFPT permittivity and Born charges with their ground state (12 atoms, 72 k-points, 288-point k-mesh for the field's response in a reduced basis): 1.9 min on 16 vCPUs (AMD EPYC).", "RPA@r²SCAN dielectric matrix at one q-point with its ground state (12 atoms, 4 k-points, 1,242 empty bands, 150 eV screening cutoff): 11 s on 16 vCPUs (AMD EPYC).", "DD-RSH-CAM single point (12 atoms, 40 k-points): 22 s on 16 vCPUs (AMD EPYC).", "DD-RSH-CAM's screened stand-in single point with band energies (12 atoms, 40 k-points, bands at 5 k-points): 53 s on 16 vCPUs (Intel Xeon).", "r²SCAN+SOC single point with band energies (12 atoms, 48 k-points, with a search for the band edges over many further k-points): 2.0 min on 16 vCPUs (AMD EPYC).", "DD-RSH-CAM+SOC single point (12 atoms, 40 k-points): 3.8 min on 16 vCPUs (AMD EPYC).", "DD-RSH-CAM's screened stand-in+SOC single point with band energies (12 atoms, 40 k-points, bands at 2 k-points): 4.4 min on 16 vCPUs (AMD EPYC).", "Together these used 3.6 vCPU-hours."]}}